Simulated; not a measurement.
{"formula": "Ba3MgGa2", "space_group": "P2_1/c", "property": "electric field gradients and quadrupole couplings", "method": {"name": "r²SCAN", "program": "dft", "known_error": "In our tests on 74 crystals, none a known magnet or with a U, 83 quadrupole couplings lay typically 10% from the measured ones, but small ones can be far off, and in four salts with nearly degenerate d orbitals Fe's Mössbauer splittings were mostly 1.6 to 3 times too large."}, "notes": ["The gradients are those of the magnetic state, whose order, uneven filling of the orbitals or slight distortion can give a site a gradient or an asymmetry that the structure's symmetry forbids. An NQR line leaves out the hyperfine field of that order, which would split it."], "caution": "Some of these results are doubtful; see the notes after them.", "values": {"sites": null}, "structure": {"cell": {"a": 8.973, "b": 9.765, "c": 10.431, "beta": 105.32}, "sites": [["Ba", "4e", 0.1499, 0.1017, 0.4567], ["Ba", "4e", 0.199, 0.0459, 0.1106], ["Ba", "4e", 0.3002, 0.7088, 0.3362], ["Mg", "4e", 0.3987, 0.157, 0.8125], ["Ga", "4e", 0.0804, 0.1212, 0.7683], ["Ga", "4e", 0.4947, 0.5501, 0.1148]], "relaxed_in": "r²SCAN", "starting_structure": "a calculated one from the Alexandria database"}, "ground_state": {"method": "r²SCAN", "program": "dft", "energy_above_hull_meV_per_atom": 95, "magnetic_order": "ferromagnetic", "kind_of_order_is_decided_in_this_method": false}, "notes_on_the_results": {"notes": ["The gradients are for atoms at rest. Vzz is the tensor's principal value of largest size, in 10²¹ V/m², and η its asymmetry. C_Q is the size of eQVzz/h, for ⁶⁹Ga, which has spin 3/2 and Q = +171 mb (Stone, IAEA, INDC(NDS)-0833, 2021). A site's number counts its element's sites in the structure's order. None is given as a value, since a gradient at Ga didn't settle.", "The gradient at Ga1 didn't settle, since its Vzz of about +4.09 changes by 2.37 on a coarser mesh of k-points.", "At Ga2, Vzz = −3.76 towards a neighbouring Ga and η = 0.27, so ⁶⁹Ga has C_Q = 15.6 MHz and its NQR line at 7.87 MHz. A coarser mesh of k-points changes it by 11%.", "By Löwdin's projections, Ga2's p orbital along the axis of Vzz holds 0.84 electrons, and the two across it 0.84 each on average. These counts move charge from anions to cations, so they compare only between sites with like neighbours, and to about 0.03 electron. In our tests an imbalance of under 0.2 electron followed the gradient poorly.", "Vzz at other sites: Ba1 −8.83 (with η = 0.87, so of unsure sign), Ba2 +6.43, Ba3 +9.65, Mg +1.51.", "At another element's site that isn't called unsure, a coarser mesh of k-points may change the gradient by up to a quarter, or by 0.04 × 10²¹ V/m² where it is small.", "The remaining notes are on the crystal's structure and ground state.", "The magnetic order is undecided, since a rougher run with opposed spins, which are slight within the atomic spheres, ended near or below parallel spins and wasn't followed up. DFT often gives a metal weak moments that the real one lacks, so this one's may not be real."]}, "run_times": {"this_property": ["r²SCAN single point with electric field gradients (24 atoms, 252 k-points, spin-polarised): 12 min on 16 vCPUs (Intel Xeon).", "r²SCAN single point with electric field gradients (24 atoms, 120 k-points, spin-polarised): 9.9 min on 32 vCPUs (Intel Xeon).", "r²SCAN single point (24 atoms, 120 k-points, spin-polarised): 13 min on 16 vCPUs (Intel Xeon).", "Together these used 12 vCPU-hours."]}}